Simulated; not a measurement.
{"formula": "MgHfZrIn", "space_group": "P4/nmm", "property": "plasma frequency and Fermi velocity", "method": {"name": "r²SCAN", "program": "The DFT code and BoltzTraP2 26.3.1", "known_error": "In our tests on 28 metals, its plasma frequencies missed the measured ones by 13% in the median and were mostly too high, most of all in the magnets Fe and FeSn, at 1.7 and 2.6 times the measured."}, "notes": ["BoltzTraP2 interpolated the bands from 288 irreducible k-points. The sums over the Fermi surface are at 300 K, without spin–orbit coupling. The plasma frequency is Drude's, unscreened. All electrons are taken to have one mean free path λ, which isn't calculated. Correlations that make electrons heavier are left out."], "values": {"plasma_frequency_eV": 2.82, "rms_fermi_velocity_1e5_m_per_s": 3.16, "resistivity_times_mean_free_path_1e-16_ohm_m2": 20.6, "lowest_plasma_frequency_eV": 2.63, "highest_plasma_frequency_eV": 2.91, "resistivity_times_mean_free_path_along_best_axis_1e-16_ohm_m2": 20.1, "resistivity_times_mean_free_path_along_worst_axis_1e-16_ohm_m2": 21.8}, "structure": {"origin_choice": 2, "cell": {"a": 4.417, "c": 9.02}, "sites": [["Mg", "2a", 0.75, 0.25, 0], ["Hf", "2b", 0.75, 0.25, 0.5], ["Zr", "2c", 0.25, 0.25, 0.2529], ["In", "2c", 0.25, 0.25, 0.7516]], "relaxed_in": "r²SCAN", "starting_structure": "a calculated one from the Alexandria database"}, "ground_state": {"method": "r²SCAN", "program": "dft", "energy_above_hull_meV_per_atom": 92, "magnetic_order": "none"}, "notes_on_the_results": {"notes": ["The plasma frequency is 2.91 eV in the ab plane and 2.63 along c, with a root mean square of 2.82. On their own k-mesh, these sums have 0.67 states per eV and atom at the Fermi level.", "The resistivity times λ is 20.1 × 10⁻¹⁶ Ω m² in the ab plane and 21.8 along c, with a harmonic mean of 20.6."]}, "run_times": {"this_property": ["r²SCAN single point with band energies, 2 runs (8 atoms, 294 k-points): 15 s (bands at 126 k-points) and 24 s (bands at 56 k-points) on 4 vCPUs.", "r²SCAN single point with band energies, 3 runs (8 atoms, 294 k-points): from 15 s (bands at 288 k-points) to 25 s (bands at 320 k-points) on 16 vCPUs (Intel Xeon), summing to 57 s.", "BoltzTraP2, band interpolation and Boltzmann transport, 3 runs (8 atoms, 6 bands): from 3 s (56 irreducible k-points) to 4 s (288 irreducible k-points) on 4 vCPUs (AMD EPYC), summing to 10 s.", "Together these used 18 vCPU-minutes."]}}